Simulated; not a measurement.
{"formula": "AgCuHgSiSe4", "space_group": "I-4", "property": "point defect", "of": {"defect": "Mn on Cu's site"}, "method": {"name": "HSE06 supercell at one k-point, with the atoms held where r²SCAN left them after a search in PBEsol, and corrected for its size", "program": "VASP 6.6.1, with our DFT code for the band gap and the permittivities, and pydefect 0.10.1 for the correction", "known_error": "Twelve levels of V to Ni in five semiconductors, none an oxide or halide, lay 0.2 eV too near the valence band on average and up to 0.75."}, "notes": ["Charges from +4 to 0 were calculated, in a supercell of 48 atoms whose images lie 10.8 Å apart. There, at one mean-value k-point, away from Γ, VASP relaxed 26 defect structures with PBEsol, and then, with r²SCAN, the best at each charge that the defect held. A relaxation stops, often at its first step in the second functional, once it is predicted to gain under 4 meV more in the first or 8 meV in the second, and that gain is counted. One that runs out of steps may have up to 50 meV left. The size correction (after Kumagai and Oba) uses a static permittivity of 11.9 to 18.4 by axis, from our DFT code's perturbation theory with r²SCAN. That functional gives this crystal a direct gap of only 0.17 eV, so the permittivity is a rough one, from a coarse k-mesh that avoids the points of high symmetry.", "Where Mn has a partly filled d or f shell, its levels are less sure, since its structures and spins are r²SCAN's, and a hybrid too can misplace such a shell.", "Only the nearest neighbours are listed, so longer bonds may be left out.", "The remaining notes are on the crystal's structure and ground state.", "r²SCAN puts Cu's and Ag's filled d levels too high, so such a compound's gap is typically 0.6 to 1.1 eV too narrow, and can close."], "caution": "Some of these results are doubtful; see the notes after them.", "structure": {"cell": {"a": 5.864, "c": 11.209}, "sites": [["Ag", "2a", 0, 0, 0], ["Cu", "2b", 0, 0, 0.5], ["Hg", "2c", 0, 0.5, 0.25], ["Si", "2d", 0, 0.5, 0.75], ["Se", "8g", 0.2034, 0.2641, 0.6251]], "relaxed_in": "r²SCAN", "starting_structure": "a calculated one from the Open Quantum Materials Database"}, "values": {"host_band_gap_eV": 0.85, "stable_charges": [1, 0], "further_charges_may_be_stable": true, "transition_levels": [{"charges": "+1/0", "above_valence_band_eV": null, "below_conduction_band_eV": null}]}, "ground_state": {"method": "r²SCAN", "program": "our DFT code", "energy_above_hull_meV_per_atom": 8, "magnetic_order": "none"}, "notes_on_the_results": {"notes": ["VASP then ran HSE06 on two of the defect's structures and on the perfect cell, with the atoms held. Those are the states that were stable in r²SCAN or might become so, and the hybrid hasn't tested any other charge. The valence-band top is the perfect cell's highest level, moved by r²SCAN's step from its k-point to the true top, and the gap of 0.8 eV is HSE06's by our DFT code. These values leave out spin–orbit coupling, which narrows the ground state's gap by 0.04 eV.", "As the Fermi level rises through the gap, the defect's charge goes from +1 to 0. (+1/0) isn't settled: at a charge of 0, a further electron may well be held like the one before it, but this method can't show by how much. It isn't known whether the defect can turn negative.", "Counting from the valence-band top, the study from r²SCAN's energies, in the same gap, has (+1/0) not settled.", "At a charge of +1, with five unpaired electrons and 97% of the atoms' spin on one Mn, it has 4 Se at 2.53 Å, where Cu had 4 Se at 2.41 Å.", "In HSE06 some of the charge is in a band at a charge of 0, so that state is left out.", "These further numbers aren't settled. A state at a charge of 0 isn't counted, since some of the charge is in a band. If it is counted, then by HSE06's own states, at +1 and 0, (+1/0) lies 0.53 eV inside the conduction band. The energy of so spread an electron depends on the cell. At its one k-point, the perfect crystal's lowest empty level lies 0.75 eV above the conduction-band bottom, and the electron gains up to 0.11 eV by exchange with itself."]}, "run_times": {"this_property": ["Our DFT code, r²SCAN single point (8 atoms, 4×4×4 k-mesh): 10 s on 4 vCPUs (AMD EPYC).", "Our DFT code, HSE06 single point with band energies, 2 runs (8 atoms, 75 k-points): 58 s (bands at 2 k-points) and 87 s (bands at 3 k-points) on 16 vCPUs (AMD EPYC).", "Our DFT code, HSE06 single point (8 atoms, 75 k-points): 43 s on 16 vCPUs (AMD EPYC).", "Our DFT code, r²SCAN single point with band energies (8 atoms, 5×5×5 k-mesh, bands at 4 k-points): 13 s on 4 vCPUs (AMD EPYC).", "Our DFT code, r²SCAN DFPT permittivity and Born charges with their ground state (8 atoms, 4×4×4 k-mesh): 3.9 min on 16 vCPUs (AMD EPYC).", "Our DFT code, r²SCAN DFPT Γ-point phonons with their ground state (8 atoms, 4×4×4 k-mesh): 9.1 min on 16 vCPUs (AMD EPYC).", "pydefect, finite-size charge corrections, 25 runs: 2 to 3 s each on 4 vCPUs, summing to 58 s.", "Its runs, timed or not, include those on the perfect crystal, and the semilocal search for the defect's structures."]}}